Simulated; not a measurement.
{"material": "amorphous Al oxynitride with 40% N", "nominal_atomic_percent": {"Al": 44.44, "N": 22.22, "O": 33.33}, "how_its_cells_were_made": "The learned potential PET-MAD-S 1.6 cooled 6 melts of about 99 atoms (starting temperature 3400 to 4000 K) at 75 to 89 K/ps, with its pressure corrected to DFT's, to 45% of their starting temperature, and then to 300 K in a few ps. VASP, in r²SCAN+rVV10 without spin, then relaxed each glass's atoms and volume at 0 K. Springs kept the hot anions from pairing. So fast a quench leaves more disorder than a real glass has, and the composition may really crystallise or unmix.", "cell": "Number 1 of 6. One cell's values scatter about the glass's.", "atoms_in_the_cell": {"Al": 44, "N": 22, "O": 33}, "structure": {"method": "A learned potential's quench, last relaxed in r²SCAN+rVV10 by our DFT code.", "cubic_cell_side_angstrom": 10.254, "positions_angstrom": {"Al": [[5.75, 7.03, 2.23], [3.39, 1.8, 8.79], [6.69, 5.1, 0.57], [1.36, 8.43, 9.52], [7.15, 3.74, 5.74], [5.19, 5.36, 4.66], [3.76, 8.16, 4.37], [3.43, 4.86, 1.52], [3.38, 6.13, 6.86], [10.13, 0.69, 1.76], [6.39, 6.15, 7.54], [8.71, 5.99, 2.93], [1.4, 6.75, 3.75], [8.78, 9.1, 4.18], [4.8, 2.67, 3.24], [4.09, 9.74, 9.86], [5.93, 9.99, 3.19], [4.14, 3.28, 6.33], [8.5, 4.13, 8.35], [6.15, 1.82, 0.69], [2.14, 9.49, 2.05], [3.71, 0.67, 5.22], [1.05, 5.32, 9.23], [9.07, 6.0, 5.63], [8.78, 7.07, 9.07], [9.63, 9.04, 7.2], [7.73, 0.68, 5.63], [0.8, 7.01, 6.97], [2.79, 1.75, 1.35], [9.7, 8.38, 1.44], [2.37, 3.78, 4.45], [0.64, 2.35, 9.13], [8.6, 0.86, 9.14], [9.07, 3.29, 0.81], [6.24, 1.98, 8.08], [9.56, 3.06, 4.21], [6.95, 9.06, 0.31], [4.54, 7.08, 9.65], [0.59, 1.15, 6.06], [2.71, 9.4, 7.09], [0.84, 5.39, 1.7], [5.85, 9.34, 7.52], [7.38, 2.6, 2.93], [6.73, 7.76, 5.02]], "N": [[5.06, 1.52, 9.46], [3.84, 3.14, 1.8], [7.94, 2.34, 4.79], [4.9, 5.97, 0.88], [3.71, 2.39, 4.69], [9.13, 9.67, 2.55], [10.08, 3.98, 9.3], [5.83, 3.19, 6.86], [9.46, 10.13, 5.69], [7.21, 3.36, 1.05], [5.23, 7.08, 4.0], [2.05, 5.06, 3.07], [6.02, 1.43, 2.55], [9.21, 7.11, 7.22], [1.15, 8.64, 7.68], [3.61, 4.9, 5.54], [0.83, 9.33, 0.74], [5.58, 8.7, 9.32], [7.44, 5.61, 9.05], [2.35, 8.16, 3.27], [8.38, 7.24, 4.37], [6.97, 9.58, 4.63]], "O": [[2.94, 0.07, 8.65], [3.53, 0.07, 1.18], [6.93, 0.5, 7.27], [2.94, 2.79, 7.48], [6.4, 7.82, 6.8], [6.53, 5.53, 5.85], [7.88, 2.46, 8.64], [0.05, 6.89, 2.42], [2.05, 5.2, 0.41], [4.66, 6.16, 8.1], [0.26, 6.87, 9.69], [0.13, 1.43, 7.76], [9.29, 2.38, 2.51], [5.96, 3.97, 3.82], [1.87, 5.82, 7.76], [2.11, 0.28, 5.83], [3.09, 8.03, 9.82], [7.22, 6.08, 2.0], [8.8, 9.45, 8.66], [3.24, 7.77, 6.12], [9.5, 4.8, 1.57], [7.35, 0.51, 0.17], [1.53, 1.03, 2.39], [9.1, 4.76, 4.16], [2.15, 2.21, 10.0], [8.31, 7.9, 0.36], [6.05, 8.75, 1.85], [9.75, 1.62, 0.15], [8.63, 4.42, 6.62], [4.44, 10.03, 6.64], [0.84, 2.73, 5.01], [0.68, 6.41, 5.32], [4.31, 9.83, 3.98]]}}, "density": {"method": "The volume that VASP's r²SCAN+rVV10 gave after the learned potential's quench.", "known_error": "It was 4% from the measured density (root mean square) in 45 oxide glasses and dense films.", "g_per_cm3": 3.12}, "thermal_conductivity": {"method": "Calculated by the harmonic theory of Allen and Feldman, in r²SCAN+rVV10 without spin, by our plane-wave PAW DFT code. That relaxed the cell's atoms again at its volume, to 0.003 eV/Å, and found its force constants by perturbation theory, at 500 eV and Γ. They were interpolated to 4×4×4 wavevectors, with the long-ranged forces of the Born charges. A mode's diffusivity sums its couplings to the others by the heat flux, and we gave that sum's delta function a Gaussian's standard deviation of 1.6 meV, which is four spacings of the lower half of the modes. The modes have Bose–Einstein statistics, and the structure is frozen at every temperature. Anharmonicity, the long free paths of sound waves, any electrons' heat and a film's interfaces are left out.", "known_error": "It usually reads low, and it failed its check on films. For about 55 bulk oxide glasses at room temperature, it gave a median 0.8 of the measured value, and 0.65 to 1.1 for eight in ten. About a quarter of those were measured as diffusivities, which we multiplied by our own heat capacities. For 19 oxide and nitride films the median was 0.8 too, but that range was 0.5 to 1.6, and it predicted the changes between one laboratory's films no better than assuming none. In–Zn and In–Ga–Zn oxides read 0.45 to 0.75, and no oxide of Hf or Zr could be checked. Other temperatures are nearly unchecked, and the cold values can be much lower still, as Si₃N₄'s was at 100 K.", "at_300_k_w_per_m_k": 1.55, "along_x_y_and_z_at_300_k_w_per_m_k": [1.53, 1.49, 1.63], "by_temperature_w_per_m_k": {"100 K": 0.566, "150 K": 0.924, "200 K": 1.2, "250 K": 1.4, "300 K": 1.55, "400 K": 1.74, "500 K": 1.85, "600 K": 1.92}}, "dielectric_response": {"method": "Perturbation theory in r²SCAN+rVV10 by our DFT code, on a shifted 2×2×2 mesh, with the ions' part from the harmonic modes at Γ. One soft mode can dominate that part in a cell.", "known_error": "These weren't themselves checked against measurements. In 356 oxide cells both constants were a median 2% above those of a method in VASP, whose static constant erred by about 25% against measured oxides. That one was 1.6 to 1.8 times too high for five of nine films with much La or Zr, and only 0.4 to 0.6 of the four highest measured constants, those of Nb₂O₅, SrTa₂O₆, LaLuO₃ and a bismuth borate.", "electronic_dielectric_constant": 3.44, "static_dielectric_constant": 10.2, "mean_born_charges_e": {"Al": 2.67, "N": -2.29, "O": -2.03}}, "run_times": ["r²SCAN+rVV10 relaxation, perturbation theory with a field and Allen–Feldman sums in our DFT code (99 atoms): 338 s on 16 vCPUs (AMD EPYC)."]}